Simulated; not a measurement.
{"material": "amorphous Ge₂₉Sb₁₈Se₅₃", "nominal_atomic_percent": {"Ge": 29.0, "Sb": 18.0, "Se": 53.0}, "how_its_cells_were_made": "A learned potential (a NEP) cooled 6 melts of about 100 atoms (starting temperature 1200 K) at 0.7 K/ps, under 0.3 GPa, and another, PET-MAD, annealed them. VASP, in r²SCAN+rVV10 without spin, then relaxed each glass's atoms and volume at 0 K. The melts were cooled under a load, which was chosen to bring six trial glasses near their measured densities. So fast a quench leaves more disorder than a real glass has, and the composition may really crystallise or unmix.", "cells": 6, "density": {"method": "The volume that VASP's r²SCAN+rVV10 gave after the learned potential's quench.", "known_error": "It was about 4% under the measured density in 32 chalcogenide glasses and films.", "g_per_cm3": 4.88}, "thermal_conductivity": {"method": "Calculated by the harmonic theory of Allen and Feldman, in r²SCAN+rVV10 without spin, by our plane-wave PAW DFT code. That relaxed each cell's atoms again at its volume, to 0.003 eV/Å, and found its force constants by perturbation theory, at 300 eV and Γ. They were interpolated to 4×4×4 wavevectors, with the long-ranged forces of the Born charges. Those forces are left out in cell 2, where the filled and empty levels at that k-point, which may be a defect's, lie within 0.5 eV, and the levels there are smeared by 0.05 eV. A mode's diffusivity sums its couplings to the others by the heat flux, and we gave that sum's delta function a Gaussian's standard deviation of 0.37 to 0.39 meV, which is four spacings of the lower half of the modes. The modes have Bose–Einstein statistics, and the structure is frozen at every temperature. Anharmonicity, the long free paths of sound waves, any electrons' heat and a film's interfaces are left out.", "known_error": "It usually reads low, and it failed its check on changes. For about 35 chalcogenide glasses and films at room temperature, it gave a median of about 0.75 of the measured value, and 0.6 to 1.15 for eight in ten. Most bulk selenides read about 0.7, as did Ge₂Sb₂Te₅, the best-measured film, while one laboratory's films and two Te-rich glasses mostly read high. It followed the changes among bulk Ge–Ga–Se glasses, but among like tellurides it did worse than assuming none. Other temperatures are unchecked, and many such glasses soften or crystallise below 600 K.", "numerical_tests": "In tests on about ten chalcogenide cells, another k-point moved the value at 300 K by up to 4%, and the recommended 500 eV by about 1% at most. Leaving out the Born charges' forces lowered it by 2 to 6%. VASP's force constants, with our own sum, gave 7% more in one cell. Twice the atoms moved GeSe₂'s by −1 ± 3%.", "at_300_k_w_per_m_k": 0.163, "its_standard_error_over_the_cells": 0.003, "by_cell_at_300_k_w_per_m_k": {"1": 0.157, "2": 0.166, "3": 0.156, "4": 0.161, "5": 0.175, "6": 0.164}, "thermal_diffusivity_at_300_k_mm2_per_s": 0.119, "by_temperature_w_per_m_k": {"100 K": 0.147, "150 K": 0.156, "200 K": 0.16, "250 K": 0.162, "300 K": 0.163, "400 K": 0.164, "500 K": 0.165, "600 K": 0.165}}, "minimum_thermal_conductivity": {"method": "Cahill and Pohl's formula, for comparison, with the speeds of sound from Voigt's averages of VASP's r²SCAN+rVV10 elastic constants. For those a learned potential proposed how the ions follow a strain.", "known_error": "It reads high. For about 35 chalcogenides, the value at 300 K was a median 1.3 times the measured one, and 1.1 to 2.1 for eight in ten. Such cells' Young's moduli average about 14% under the measured ones, so the speeds are probably a little low.", "longitudinal_and_transverse_speeds_km_per_s": [2.45, 1.34], "at_300_k_w_per_m_k": 0.3, "at_high_temperature_w_per_m_k": 0.3}, "thermodynamics": {"method": "Our harmonic sums over the same r²SCAN+rVV10 modes of our DFT code, at constant volume.", "known_error": "They weren't checked against measurements. They leave out anharmonicity, expansion, the glass transition and the configurational entropy.", "heat_capacity_j_per_g_k": {"100 K": 0.212, "150 K": 0.249, "200 K": 0.267, "250 K": 0.276, "300 K": 0.281, "400 K": 0.287, "500 K": 0.289, "600 K": 0.291}, "vibrational_entropy_at_300_k_j_per_k_and_mole_of_atoms": 42.0, "zero_point_energy_mev_per_atom": 25.0}, "vibrations": {"method": "Our sums over the same harmonic r²SCAN+rVV10 modes and Allen–Feldman diffusivities of our DFT code, with the cells pooled. A participation ratio is 1 where all atoms share a mode's energy equally.", "known_error": "They weren't checked against measurements. In four cells of various glasses, VASP's wavenumbers agreed within about 5 cm⁻¹ (root mean square). So small a cell describes the lowest band poorly, and overstates a localised mode's participation ratio.", "columns": ["per cent of the modes", "their mean diffusivity in mm²/s", "per cent of the conductivity at 300 K", "their mean participation ratio at Γ", "per cent of the infrared intensity at Γ, by the Born charges of cells 1, 3, 4, 5 and 6"], "by_wavenumber_per_cm": {"0 to 20": [2.1, 0.515, 9.3, 0.34, 0.5], "20 to 40": [8.1, 0.308, 22.0, 0.45, 2.1], "40 to 60": [10.8, 0.222, 21.0, 0.46, 3.3], "60 to 80": [11.7, 0.166, 16.9, 0.45, 5.0], "80 to 100": [11.1, 0.123, 11.8, 0.44, 6.0], "100 to 120": [7.9, 0.086, 5.8, 0.36, 6.2], "120 to 140": [5.0, 0.052, 2.2, 0.22, 6.8], "140 to 160": [5.2, 0.039, 1.7, 0.17, 8.7], "160 to 180": [6.0, 0.047, 2.4, 0.19, 13.8], "180 to 200": [7.5, 0.046, 2.8, 0.19, 12.0], "200 to 220": [7.5, 0.036, 2.2, 0.17, 9.0], "220 to 240": [4.6, 0.022, 0.8, 0.1, 6.3], "240 to 260": [4.1, 0.015, 0.5, 0.08, 6.9], "260 to 280": [4.0, 0.015, 0.5, 0.08, 6.7], "280 to 300": [3.5, 0.01, 0.3, 0.06, 5.2], "300 to 320": [0.9, 0.005, 0.0, 0.04, 1.4], "320 to 340": [0.1, 0.0, 0.0, 0.03, 0.0]}}, "dielectric_response": {"method": "Perturbation theory in r²SCAN+rVV10 by our DFT code, on one shifted k-point, with the ions' part from the harmonic modes at Γ. One soft mode can dominate that part in a cell, so these are medians over cells 1, 3, 4, 5 and 6.", "known_error": "These weren't checked against measurements, and defect levels in a quenched cell's gap can inflate them. In 99 chalcogenide cells the electronic constant was a median 6% above that of a method in VASP, and the static one 9%. In cells 1, 3, 4, 5 and 6, the program warned that the k-points may be too few for this response.", "electronic_dielectric_constant": 10.6, "static_dielectric_constant": 21.6, "mean_born_charges_e": {"Ge": 2.2, "Sb": 2.15, "Se": -1.94}}, "run_times": ["r²SCAN+rVV10 relaxation, perturbation theory with a field and Allen–Feldman sums in our DFT code, 5 runs (100 atoms): 909 to 1,066 s each on 16 vCPUs (AMD EPYC).", "r²SCAN+rVV10 relaxation, perturbation theory and Allen–Feldman sums in our DFT code (100 atoms): 932 s on 16 vCPUs (AMD EPYC)."]}